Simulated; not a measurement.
{"formula": "Ge2As2Se5", "space_group": "P-3m1", "property": "point defect", "of": {"defect": "Se vacancy", "site": ["Se", "2d", "1/3", "2/3", 0.408]}, "method": {"name": "DD-RSH-CAM supercell at one k-point, with the atoms held where r²SCAN+rVV10 left them after a search in PBEsol, and corrected for its size", "program": "VASP 6.6.1, with our DFT code for the band gap and the permittivities, and pydefect 0.10.1 for the correction", "known_error": "Seven anion vacancies' levels were 0.2 eV from measured ones on average."}, "caution": "Some of these results are doubtful; see the notes after them.", "structure": {"cell": {"a": 3.849, "c": 15.819}, "sites": [["Ge", "2d", "1/3", "2/3", 0.1059], ["As", "2c", 0, 0, 0.3195], ["Se", "1a", 0, 0, 0], ["Se", "2d", "1/3", "2/3", 0.408], ["Se", "2d", "1/3", "2/3", 0.7919]], "relaxed_in": "r²SCAN+rVV10", "starting_structure": "a calculated one from the Alexandria database"}, "values": {"host_band_gap_eV": 0.62, "stable_charges": [2, 0], "further_charges_may_be_stable": true, "transition_levels": [{"charges": "+2/0", "above_valence_band_eV": 0.31, "below_conduction_band_eV": 0.31}]}, "ground_state": {"method": "r²SCAN+rVV10", "program": "our DFT code", "energy_above_hull_meV_per_atom": 98, "magnetic_order": "none"}, "notes_on_the_results": {"notes": ["By its imaginary polar vibration the perfect crystal would distort at 0 K, and these numbers are for the undistorted form.", "Charges from +2 to 0 were calculated, in a supercell of 63 atoms whose images lie 10.2 Å apart. There, at one mean-value k-point, away from Γ, VASP relaxed nine defect structures with PBEsol, and then, with r²SCAN+rVV10, the best at each charge that the defect held. A relaxation stops, often at its first step in the second functional, once it is predicted to gain under 4 meV more in the first or 8 meV in the second, and that gain is counted. One that runs out of steps may have up to 50 meV left. The size correction (after Kumagai and Oba) uses a static permittivity taken as 37 to over 200 by axis. In our DFT code's perturbation theory with r²SCAN a polar vibration is imaginary, at 81i cm⁻¹, so the crystal has no static permittivity of its own, and that vibration is taken as real and very soft. Of three sites it is on the one that is lowest at a charge of +2, by 0.19 and 0.29 eV in PBEsol. Its other charges were started only there, and on another site its levels may differ.", "VASP then ran DD-RSH-CAM on three of the defect's structures and on the perfect cell, with the atoms held. Those are the states that were stable in r²SCAN or might become so, and the hybrid hasn't tested any other charge. The valence-band top is the perfect cell's highest level, moved by r²SCAN's step from its k-point to the true top, and the gap of 0.6 eV is DD-RSH-CAM's by our DFT code. DD-RSH-CAM's share of exact exchange falls from 100% at short range to 3% at long range, which is the inverse of the crystal's electronic permittivity, and is half way between at 0.4 Å.", "As the Fermi level rises through the gap, the defect's charge goes from +2 to 0. (+2/0) lies 0.31 eV above the valence-band top and 0.31 eV below the conduction-band bottom. It takes more than one electron at once (negative U), and there the charge +1 lies 0.31 eV higher by a hydrogen-like estimate. No negative state was found to be stable in the gap.", "Counting from the valence-band top, the study from r²SCAN+rVV10's energies, in HSE06's gap of 0.7 eV, has (+2/0) at 0.21 eV. That puts (+2/0) 0.53 eV below HSE06's conduction-band bottom.", "At a charge of +2, its 3 nearest As (at first 2.63 Å away) move about 0.2 Å outwards. At a charge of 0, its 3 nearest As (at first 2.63 Å away) move by up to 0.1 Å outwards and 0.5 Å inwards.", "No run was made at a negative charge, since the search stops where PBEsol shows no level of the defect's own for more electrons, so such a state isn't ruled out.", "The remaining notes are on the crystal's structure and ground state.", "At its size, the gap in r²SCAN+rVV10 is typically 20 to 40% too narrow, by our tests, and can be under half the real one."]}, "run_times": {"this_property": ["Our DFT code, r²SCAN DFPT permittivity and Born charges with their ground state (9 atoms, 225 k-points, 900-point k-mesh for the density and further k-points of its own for the field's response): 1.8 min on 16 vCPUs (AMD EPYC).", "Our DFT code, RPA@r²SCAN dielectric matrix at one q-point with its ground state (9 atoms, 4 k-points, 847 empty bands, 150 eV screening cutoff): 15 s on 16 vCPUs (AMD EPYC).", "Our DFT code, DD-RSH-CAM single point (9 atoms, 98 k-points): 45 s on 16 vCPUs (AMD EPYC).", "Our DFT code, DD-RSH-CAM's screened stand-in single point with band energies (9 atoms, 98 k-points, bands at 6 k-points): 1.9 min on 16 vCPUs (AMD EPYC).", "Our DFT code, r²SCAN single point, 2 runs (9 atoms): 6 s (72 k-points) and 9 s (225 k-points) on 4 vCPUs (AMD EPYC).", "Our DFT code, r²SCAN single point with band energies, 4 runs (9 atoms, 144 k-points): from 9 s (bands at 30 k-points) to 15 s (bands at 97 k-points) on 4 vCPUs (AMD EPYC), summing to 47 s.", "Our DFT code, HSE06 single point with band energies (9 atoms, 98 k-points, bands at 6 k-points): 1.8 min on 16 vCPUs (AMD EPYC).", "Our DFT code, r²SCAN single point with band energies (9 atoms, 144 k-points, bands at 4 k-points): 8 s on 4 vCPUs (AMD EPYC).", "Our DFT code, r²SCAN DFPT Γ-point phonons, permittivity and Born charges with their ground state (9 atoms, 225 k-points, 900-point k-mesh for the density and further k-points of its own for the field's response): 2.1 min on 16 vCPUs (AMD EPYC).", "pydefect, finite-size charge corrections, 10 runs: 3 to 4 s each on 4 vCPUs (AMD EPYC), summing to 34 s.", "Its runs, timed or not, include those on the perfect crystal, and the semilocal search for the defect's structures."]}}